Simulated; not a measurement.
{"formula": "ThS", "space_group": "Fm-3m", "property": "relaxed structure and ground state", "method": {"name": "HSEsol", "program": "dft", "in_general": "The crystal is relaxed with density functional theory in a plane-wave PAW code, using HSEsol, a hybrid of PBEsol with a quarter of exact exchange at short range, with spin. DFT starts from a learned potential's guess (PET-MAD or PET-OMat) where that lies near the starting structure, and from the starting structure too where the guess goes far. A few collinear magnetic orders are tried wherever a moment survives, and the relaxation keeps the starting symmetry unless such an order lowers it. All this is at 0 K, for perfectly ordered crystals, without zero-point energy, spin–orbit coupling, a Hubbard U or long-range dispersion forces. Here r²SCAN relaxes each crystal first and searches its magnetic orders. HSEsol then relaxes it again on a coarser k-mesh, and its energy is corrected to the usual mesh by the change that r²SCAN shows between the two. In HSE06, where we tested it, that leaves an error of about 2 meV per atom in an insulator, and up to 20 in a metal. Where both functionals give a crystal no moments and a gap of over 0.15 eV, and r²SCAN shows that the coarser mesh displaces its structure, that is corrected in the same way.", "caveats": ["HSEsol keeps HSE06's screening length, which HSE06's authors chose partly by its agreement with 13 solids' measured band gaps."]}, "notes": ["Thorium has no stable isotope, so this crystal is radioactive.", "HSEsol began from r²SCAN's result, and ran on a coarser k-mesh. Its energy is corrected to the usual mesh by the change that r²SCAN shows between the two, which in a metal leaves it uncertain by 5 to 20 meV per atom."], "structure": {"cell": {"a": 5.651}, "sites": [["Th", "4a", 0, 0, 0], ["S", "4b", 0.5, 0.5, 0.5]], "relaxed_in": "HSEsol", "starting_structure": "a measured one from the Crystallography Open Database", "before_relaxation": {"space_group": "Fm-3m", "cell": {"a": 5.671}, "sites": [["Th", "4a", 0, 0, 0], ["S", "4b", 0.5, 0.5, 0.5]]}}, "values": {"volume_Å3_per_atom": 22.56, "density_g_per_cm3": 9.72, "formation_energy_eV_per_atom": -2.085, "band_gap_eV": 0.0, "magnetic_order": "none"}, "measured": ["Measured at an unlisted temperature: a = 5.671 Å (Lovell et al., Journal of Nuclear Materials 39, 303, 1971; COD 1538652). The relaxed volume is 1.1% smaller."], "notes_on_the_results": {"notes": ["Relaxed ThS: space group Fm-3m, 2 atoms in the primitive cell, 22.56 Å³ per atom, 9.72 g/cm³", "Neighbours: Th has 6 S at 2.83 Å and 12 Th at 4.00 Å [ThS₆ octahedron]. S has 6 Th at 2.83 Å.", "Formation energy: −2.085 eV per atom, from fcc Th (space group Fm-3m) and orthorhombic S₈ (space group Fddd).", "Magnetism: no moments. No lower state with moments came from a search in r²SCAN.", "r²SCAN had relaxed the crystal to 23.43 Å³ per atom.", "Band gap (HSEsol): none, so it is a metal."]}, "run_times": {"this_calculation": ["r²SCAN single point, 10 runs: from 3 s (2 atoms, 11×11×11 k-mesh, light settings) to 8 s (4 atoms, 864 k-points, spin-polarised, light settings) on 4 vCPUs, summing to 57 s.", "r²SCAN relaxation, 3 runs (2 atoms, 4 steps): from 6 s (17×17×17 k-mesh) to 10 s (12×12×12 k-mesh, spin-polarised) on 4 vCPUs (AMD EPYC), summing to 25 s.", "HSEsol relaxation (2 atoms, 1,024 k-points, 5 steps): 78 s on 16 vCPUs (AMD EPYC).", "Together these used 26 vCPU-minutes."]}}